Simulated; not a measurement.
{"formula": "MgRh4Sn2", "space_group": "R-3m", "property": "electric field gradients and quadrupole couplings", "method": {"name": "r²SCAN", "program": "dft", "known_error": "In our tests on 74 crystals, 83 quadrupole couplings of various elements lay typically 10% from the measured ones, and within 25% four times in five, though small ones can be far off."}, "notes": ["The gradients are for atoms at rest. Vzz is the tensor's principal value of largest size. A coupling is the size of eQVzz/h, for the isotope's tabulated quadrupole moment Q (Stone, IAEA, INDC(NDS)-0833, 2021). A site's number counts its element's sites in the structure's order.", "Spin–orbit coupling is left out, which can move the gradients at and beside Sn. In our tests it moved some heavy elements' by next to nothing, and Bi's in Bi₂Se₃ by over half."], "caution": "Some of these results are doubtful; see the notes after them.", "structure": {"cell": {"a": 4.351, "c": 21.406}, "sites": [["Mg", "3a", 0, 0, 0], ["Rh", "6c", 0, 0, 0.1248], ["Rh", "6c", 0, 0, 0.3749], ["Sn", "6c", 0, 0, 0.2467]], "relaxed_in": "r²SCAN", "starting_structure": "a calculated one from the Alexandria database"}, "values": {"sites": {"Mg": {"Vzz_1e21_V_per_m2": 0.03}, "Rh1": {"Vzz_1e21_V_per_m2": -0.41, "asymmetry": 0.0}, "Rh2": {"Vzz_1e21_V_per_m2": null}, "Sn": {"Vzz_1e21_V_per_m2": 1.09, "asymmetry": 0.0}}}, "ground_state": {"method": "r²SCAN", "program": "dft", "energy_above_hull_meV_per_atom": 78, "magnetic_order": "none"}, "notes_on_the_results": {"notes": ["In 10²¹ V/m², Vzz comes out as +0.12 (asymmetry 0.00) at Rh2. That isn't given as a value, since it changes much with the k-points.", "At Rh1 and Sn, a coarser mesh of k-points may change the gradient by up to a quarter, or by 0.04 × 10²¹ V/m² where it is small.", "At Mg the asymmetry comes out as 0.00, with Vzz along c (towards a neighbouring Rh), and 25Mg's coupling and highest NQR line as 0.16 and 0.048 MHz. Only Vzz is given as a value, and it shows only that the gradient is near zero, since in a metal so small a one may be mostly the k-mesh's noise."]}, "run_times": {"this_property": ["r²SCAN single point with electric field gradients (7 atoms, 4,000 k-points): 14 s on 16 vCPUs (AMD EPYC).", "r²SCAN single point with electric field gradients (7 atoms, 1,728 k-points): 28 s on 4 vCPUs (Intel Xeon).", "Together these used 5.6 vCPU-minutes."]}}